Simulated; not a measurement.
{"formula": "Sb2Se3", "space_group": "Pnma", "property": "the electronic and static permittivities, Born charges and optical vibrations at Γ", "method": {"name": "the dielectric response, starting from the crystal as relaxed in r²SCAN0", "program": "our DFT code", "as_run": ["Our DFT code calculated the response to a field and the vibrations at Γ by perturbation theory in r²SCAN0, for the relaxed crystal. The force constants come from a coarser k-mesh than usual, and are corrected by the change that r²SCAN shows between the two."], "in_general": "Perturbation theory gives the electronic permittivity and, except in most magnets, the Born charges. Where it can't take the ground state's functional, another stands in. Harmonic vibrations give the ions' part. Against measurements, r²SCAN's electronic permittivity was typically 5% off (HSE06's 2%), at worst 31% high or 66% low, and the top frequency 3%. Across 120 crystals, r²SCAN's static permittivity was typically 4% off below 20, and 21% above. Our DFT code gives the electrons' response and force constants. A repeat uses VASP. Our own scripts take slopes where runs give only forces or Berry phases, impose symmetry and sum rules, find the modes, and apply Gonze and Lee's formulas."}, "notes": ["Our DFT code calculated the response to a field and the vibrations at Γ by perturbation theory in r²SCAN0, for the relaxed crystal. The force constants come from a coarser k-mesh than usual, and are corrected by the change that r²SCAN shows between the two."], "caution": "Some of these results are doubtful; see the notes after them.", "values": {"electronic_permittivity": null, "static_permittivity": null, "refractive_index": null, "birefringence": null, "lowest_optical_vibration_at_Γ_in_cm⁻¹": null, "highest_vibration_at_Γ_without_the_longitudinal_shift_in_cm⁻¹": null, "highest_vibration_at_Γ_with_the_longitudinal_shift_in_cm⁻¹": null}, "structure": {"cell": {"a": 12.423, "b": 3.96, "c": 11.995}, "sites": [["Sb", "4c", 0.0425, 0.25, 0.1728], ["Sb", "4c", 0.3628, 0.25, 0.9638], ["Se", "4c", 0.0507, 0.25, 0.6217], ["Se", "4c", 0.2028, 0.25, 0.3124], ["Se", "4c", 0.3707, 0.25, 0.5585]], "relaxed_in": "r²SCAN0", "starting_structure": "a measured one from the Crystallography Open Database"}, "notes_on_the_results": {"notes": ["This tool's values are printed only as calculated, and are too unsure to count as results. The response to a field didn't converge with the k-points of our usual mesh, and a run on a finer one gave no result.", "Electronic permittivity ε∞, with the ions held: 6.27 along a, 12.51 along b and 10.26 along c, with a mean of 9.68. Well below the gap and above the vibrations, the mean gives a refractive index of 3.111, and the birefringence is 1.032.", "Born charges in e, as means over directions: Sb1 +3.59 (principal values +1.07, +4.57 and +5.14), Sb2 +4.37 (principal values +1.88, +3.96 and +7.26), Se1 −2.80 (principal values −3.86, −3.42 and −1.13), Se2 −2.57 (principal values −3.86, −3.06 and −0.77), Se3 −2.59 (principal values −4.10, −2.81 and −0.87).", "Static permittivity, with the ions free and the cell held: 8.33 along a, 209 along b and 36.4 along c, with a mean of 84.7. Of the 75.1 that the ions add to the mean, 54.0 comes from the vibration at 29 cm⁻¹ (kinetic energy 84% Sb and 16% Se) and 10.8 from that at 77 cm⁻¹ (68% Se and 32% Sb). The lowest vibration that adds 0.1 or more is at 23 cm⁻¹ (57% Se and 43% Sb), and adds 0.14. The polar vibrations' mean frequency, weighted by what each adds and taken over inverse squares, is 32 cm⁻¹.", "Optical vibrations at Γ, without the longitudinal shift, run from 15 to 253 cm⁻¹, and number 57. The lowest one's kinetic energy is 71% Sb and 29% Se, and the highest one's 58% Se and 42% Sb. With the field that a long polar wave brings, the highest frequency in any direction is 255 cm⁻¹.", "The lowest frequency is too near zero to tell whether the crystal would distort, since for such a vibration a real one under 20 cm⁻¹ can't be told from an imaginary one."], "on_the_method": {"caveats": ["This tool's values are printed only as calculated, and are too unsure to count as results.", "The lowest frequency is too near zero to tell whether the crystal would distort, since for such a vibration a real one under 20 cm⁻¹ can't be told from an imaginary one."]}}, "run_times": {"this_calculation": ["Our DFT code, r²SCAN0 DFPT Γ-point phonons with their ground state (20 atoms, 6 k-points): 25 min on 32 vCPUs (AMD EPYC).", "Our DFT code, r²SCAN DFPT Γ-point phonons with their ground state, 2 runs (20 atoms): 6.7 min (6 k-points) and 12 min (40 k-points) on 16 vCPUs (AMD EPYC).", "Our DFT code, r²SCAN0 single point (20 atoms, 20 k-points): 3.8 min on 16 vCPUs (AMD EPYC).", "Our DFT code, r²SCAN0 DFPT permittivity and Born charges with their ground state (20 atoms, 20 k-points): 36 min on 32 vCPUs (Intel Xeon).", "Our DFT code, r²SCAN DFPT permittivity and Born charges with their ground state, 2 runs (20 atoms): 6.0 min (20 k-points) and 13 min (40 k-points, 576-point k-mesh for the field's response in a reduced basis) on 16 vCPUs.", "Our DFT code, r²SCAN0 DFPT permittivity and Born charges with their ground state, unfinished (20 atoms, 48 k-points): 10 h on 32 vCPUs (AMD EPYC).", "Together these used 364 vCPU-hours."]}}